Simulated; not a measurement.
{"formula": "Ca2MgIn2", "space_group": "P4/mbm", "property": "Bader charges", "method": {"name": "r²SCAN, with Bader's analysis of the density", "program": "our DFT code", "known_error": "In our tests on over 100 crystals, our DFT code's and VASP's mean charges of an element differed by 0.01 e in the median, and by about 0.3 e at most, in perchlorates, where our DFT code's match a calculation with all the electrons."}, "notes": ["A Bader charge is not an oxidation state: in a salt it's usually smaller, and in an alloy it also counts how the atoms share the space.", "Our own script averages the atoms' charges, and gives any maximum of the density on a bond between two like atoms of a non-metal or metalloid to those atoms.", "Electrons between the atoms, as in an electride, count as an atom's unless the density has a maximum there."], "values": {"mean_charges_e": {"Ca": 1.34, "Mg": 1.05, "In": -1.86}, "mean_basin_volumes_Å3": {"Ca": 16.6, "Mg": 15.7, "In": 48.7}}, "structure": {"cell": {"a": 7.749, "c": 4.878}, "sites": [["Ca", "4g", 0.1678, 0.6678, 0], ["Mg", "2b", 0, 0, 0.5], ["In", "4h", 0.3659, 0.8659, 0.5]], "relaxed_in": "r²SCAN", "starting_structure": "a calculated one from the Alexandria database"}, "ground_state": {"method": "r²SCAN", "program": "our DFT code", "energy_above_hull_meV_per_atom": 66, "magnetic_order": "none"}, "run_times": {"this_property": ["Our DFT code, r²SCAN single point with Bader charges (10 atoms, 300 k-points): 31 s on 4 vCPUs (Intel Xeon)."]}}